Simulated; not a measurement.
{"formula": "Ca2Ni2Sn", "space_group": "C2/c", "property": "optical response and colour of a metal", "method": {"name": "r²SCAN", "program": "dft", "known_error": "In our tests on 21 metals, its reflectance near 633 nm missed the measured one by 4 percentage points in the median, but by 19 to 28 in copper, TiN and AuAl₂, and in an earlier test by 38 in VN."}, "notes": ["The spectrum is that of independent particles, without local fields or spin–orbit coupling. The free electrons' damping isn't calculated, but taken as 0.1 eV. The transitions between bands are smeared by 0.1 eV, and their lifetimes, which would smooth peaks and dips, are left out.", "A reflectance is a flat surface's at normal incidence, and the colour is that of its mirror reflection in daylight. They and ε are means over polarisations. The film is free-standing and has that mean ε, and the sunlight is AM1.5G. The sphere is far smaller than the wavelength, and a value for a range is a mean over photon energy. The dip is the lowest clear local minimum from 390 to 750 nm, and its place is only rough.", "The lowest plasmon is taken as the first energy at which ε₁ rises through zero with an ε₂ under 2, or under 5 if that zero is sharp. The strongest peak of energy loss can lie far higher. Over 8 eV ε₁ often grazes zero, so the plasmon can be many eV wide, and another zero could have counted. Its energy hasn't been tested against measurement."], "structure": {"cell": {"a": 9.527, "b": 5.638, "c": 7.882, "beta": 102.62}, "sites": [["Ca", "8f", 0.1487, 0.137, 0.1479], ["Ni", "8f", 0.1397, 0.3564, 0.5001], ["Sn", "4e", 0, 0.6264, 0.25]], "relaxed_in": "r²SCAN", "starting_structure": "a calculated one from the Alexandria database"}, "values": {"unscreened_plasma_energy_of_free_electrons_eV": 3.05, "least_unscreened_plasma_energy_over_polarisations_eV": 2.3, "polarisation_of_plasmon_and_onset": "in the direction in which the crystal conducts best", "lowest_plasmon_eV": 12.27, "interband_onset_eV": null, "reflectance_percent": {"450 nm": 46, "550 nm": 55, "633 nm": 56, "650 nm": 57}, "permittivity_at_633_nm": {"ε1": -3.7, "ε2": 15}, "dip_in_reflectance": {"wavelength_nm": 420, "reflectance_percent": 45}, "interband_ε2": {"0.5 eV": 55, "0.75 eV": 31, "1 eV": 29, "1.25 eV": 26, "1.5 eV": 20, "2 eV": 15, "3 eV": 9.3, "5 eV": 5.3}, "plasmonic_quality_−ε1/ε2_at_633_nm": 0.24, "colour_CIELAB": {"L*": 79, "a*": -1, "b*": 8, "C*": 8}, "sunlight_absorbed_by_an_opaque_piece_percent": 43, "daylight_through_a_10_nm_film_percent": 33, "width_of_hyperbolic_range_eV": 0.0, "absorption_of_a_small_sphere_in_water_um2_per_um3": {"400 to 700 nm": 23, "700 to 1350 nm": 5.9}, "mean_interband_ε2_from_800_to_2500_nm": 29}, "ground_state": {"method": "r²SCAN", "program": "dft", "energy_above_hull_meV_per_atom": 93, "magnetic_order": "none"}, "notes_on_the_results": {"notes": ["The free electrons' plasma energy is 3.05 eV (4.1 at 6° from c, 2.4 along b and 2.3 nearly perpendicular to the bc plane). The plasmon is given for light polarised in the direction in which the crystal conducts best. That polarisation's ε₁ first rises through zero at 5.98 eV, but with an ε₂ of 3.7 that is too damped to count as a plasmon. With such a loss a zero counts only if its width is under a fifth of its energy, and this one's width is 3.39 eV. The lowest zero that is sharp, or has little loss, is the plasmon at 12.27 eV.", "For light polarised in the direction in which the crystal conducts best, the ε₂ of the transitions between bands is already over 1 at 0.3 eV, the lowest energy that is looked at, so no onset is given. A clear window, in which it stays under 1 just above the plasmon, is looked for only where the plasmon lies under 5 eV.", "At 633 nm, by axis, ε is −11 + 13i at 28° from c, −3.9 + 16i at 40° from a and 3.4 + 16i along b. Depending on the polarisation, the reflectance runs from 46 to 65%, a contrast of 18 points by the unrounded values.", "The absorption of a small sphere of it in water has no strong, clear peak between 0.5 and 5 eV, but rises to 84 μm² per μm³ by 5 eV. The sphere's plasmon needs ε₁ near −3.5 and a small ε₂.", "From 0.63 eV to 2.16 eV, ε₁ is negative for one polarisation and positive for another, and that is the widest of several such stretches. But to count as hyperbolic it has to be larger in size than ε₂ in both, and no such range is 0.05 eV wide. Within that stretch it comes nearest at 0.92 eV, where ε is −27 + 35i at 8° from c and 11 + 31i nearly perpendicular to the bc plane."]}, "run_times": {"this_property": ["r²SCAN single point with independent-particle optics (10 atoms, 300 k-points, 150-point k-mesh for the optics, 172 bands, k·p interpolation between the k-points): 58 s on 16 vCPUs (AMD EPYC)."]}}